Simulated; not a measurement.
{"formula": "Y4SiTeS2", "space_group": "P2/m", "property": "relaxed structure and formation energy", "method": {"name": "r²SCAN", "program": "dft", "known_error": "On compounds other than oxides and halides in our tests, it missed measured formation enthalpies by 0.06 eV per atom and volumes by 1.6% on average. Its competing phases and elements may have used any of our builds. Put on one zero, their energies agreed within 0.13 meV per atom in nine of ten, but about one magnetic run in fifty ended in another state."}, "notes": ["A learned potential took the relaxation's first steps, and DFT finished it. No distortion of lower symmetry was looked for, except any that an order of spins or orbitals brings, so the crystal may be unstable against one.", "The values with spin–orbit coupling rest on a further run, with no atom moved. All the others leave it out.", "The hull is built from a list of measured and predicted phases of these elements, in the same method. Most of those were relaxed by a learned potential and then loosely by DFT, which in a few left the potential's cell as it was.", "In our tests the cohesive energies of 22 transition metals missed by 0.4 eV per atom on average, and a compound carries its elements' errors in proportion.", "The states at the Fermi level are averaged over about 0.1 eV.", "A label such as Y1 counts that element's sites, in the structure's order.", "The formation energy is relative to hcp Y (ferromagnetic in r²SCAN, unlike the real metal; the moments lower that metal by about 40 meV per Y atom), diamond Si, trigonal Te and orthorhombic S₈.", "Our list of phases has no other structure of this formula, so none was compared."], "structure": {"cell": {"a": 7.025, "b": 4.073, "c": 7.189, "beta": 109.29}, "sites": [["Y", "2m", 0.2684, 0, 0.7791], ["Y", "2n", 0.2537, 0.5, 0.2339], ["Si", "1a", 0, 0, 0], ["Te", "1f", 0, 0.5, 0.5], ["S", "1e", 0.5, 0.5, 0], ["S", "1g", 0.5, 0, 0.5]], "relaxed_in": "r²SCAN", "before_relaxation": {"source": "a calculated one from the Alexandria database", "space_group": "P2/m", "cell": {"a": 7.028, "b": 4.076, "c": 7.21, "beta": 109.31}, "sites": [["Y", "2m", 0.2691, 0, 0.7803], ["Y", "2n", 0.2542, 0.5, 0.2341], ["Si", "1a", 0, 0, 0], ["Te", "1f", 0, 0.5, 0.5], ["S", "1e", 0.5, 0.5, 0], ["S", "1g", 0.5, 0, 0.5]]}}, "values": {"formation_energy_eV_per_atom": -1.763, "energy_above_hull_meV_per_atom": 62, "cohesive_energy_eV_per_atom": 5.43, "band_gap_eV": 0.0, "states_at_fermi_level_per_eV_per_atom": 0.32, "unenhanced_sommerfeld_coefficient_mJ_per_K2_per_mol_of_atoms": 0.75, "density_g_per_cm3": 4.92, "volume_Å3_per_atom": 24.27, "magnetic_order": "none", "formation_energy_with_spin_orbit_eV_per_atom": -1.761, "band_gap_with_spin_orbit_eV": 0.0, "states_at_fermi_level_with_spin_orbit_per_eV_per_atom": 0.32, "dimensions_of_bonding": 3, "is_polar": false, "nearest_neighbours_Å": {"Y–S": 2.76, "Y–Si": 2.84, "Y–Te": 3.01}, "neighbours": {"Y1": "3 S (2 at 2.76 and 1 at 2.97 Å), 1 Si at 2.84 Å and 2 Te at 3.04 Å", "Y2": "3 S (1 at 2.78 and 2 at 2.94 Å), 2 Si at 2.86 Å and 1 Te at 3.01 Å [YS₃Te, with angles of 86, 88, 92 and 178°]", "Si": "6 Y (2 at 2.84 and 4 at 2.86 Å) [octahedron, angles 86 to 94°]", "Te": "6 Y (2 at 3.01 and 4 at 3.04 Å)", "S1": "6 Y (4 at 2.76 and 2 at 2.78 Å)", "S2": "6 Y (4 at 2.94 and 2 at 2.97 Å)"}, "shortest_distances_of_other_pairs_Å": {"Y–Y": 3.72}, "lowest_mixture_of_other_formulas": [{"formula": "Y4SiS3", "space_group": "I4/mmm", "share_of_atoms": 0.6, "formation_energy_eV_per_atom": -1.995, "structure_is_from": "the Materials Project"}, {"formula": "Y3SiTe2", "space_group": "Fddd", "share_of_atoms": 0.3, "formation_energy_eV_per_atom": -1.445, "structure_is_by_analogy": true}, {"formula": "Y2TeS", "space_group": "P6_3/mmc", "share_of_atoms": 0.1, "formation_energy_eV_per_atom": -1.946, "structure_is_by_analogy": true}], "energy_above_that_mixture_meV_per_atom": 62}, "notes_on_the_results": {"notes": ["Through its 2 Te and 3 S, Y1 shares edges with 8 Y, and corners with 9 Y (Y–S/Te–Y 87 to 180°). Through its 1 Te and 3 S, Y2 shares edges with 5 Y, and corners with 10 Y (Y–S/Te–Y 87 to 180°). That count leaves out Si.", "No lower state came from starting with parallel or opposed spins."]}, "run_times": {"relaxation_and_ground_state": ["The learned potential PET-MAD, first guess at the structure, which DFT may not use (8 atoms): 14 s on 4 vCPUs (AMD EPYC).", "r²SCAN single point, 8 runs (8 atoms): from 9 s (168 k-points, light settings) to 24 s (168 k-points, spin-polarised, light settings) on 4 vCPUs (AMD EPYC), summing to 2.2 min.", "r²SCAN single point, 5 runs: from 9 s (8 atoms, 432 k-points) to 17 s (16 atoms, 100 k-points, spin-polarised, light settings) on 16 vCPUs (AMD EPYC), summing to 66 s.", "r²SCAN relaxation (8 atoms, 224 k-points, 5 steps): 11 s on 16 vCPUs (AMD EPYC).", "r²SCAN single point with band energies (8 atoms, 240 k-points, bands at 324 k-points): 11 s on 16 vCPUs (AMD EPYC).", "r²SCAN single point with density of states (8 atoms, 96 k-points, 768-point k-mesh for the density of states): 10 s on 16 vCPUs (AMD EPYC).", "r²SCAN+SOC single point with density of states (8 atoms, 96 k-points, 768-point k-mesh for the density of states): 27 s on 16 vCPUs (AMD EPYC).", "Together these used 43 vCPU-minutes."]}}